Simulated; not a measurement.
{"material": "amorphous SiZnO₃ on GaN", "family": "amorphous insulators on GaN and silicon carbide", "design": {"channel": "GaN", "host": "Zn", "guest": "Si", "share": 0.5, "nitrogen": 0}, "what": "one cell of amorphous SiZnO₃", "formula": "Zn25O75Si25", "method": "Quenched from the melt with the learned potential PET-MAD, which also gave the vibrations, and relaxed with its cell in r²SCAN (our DFT code). The gap with vibrations is from one snapshot, so its difference from the gap at rest is noisy. A gap is at Γ. It passes over one filled level for every 20 anions, and up to as many empty ones that are spread over fewer than ten atoms. The optical permittivity is from r²SCAN in VASP.", "check_against_measurements": {"summary": "Barriers for holes were compared with 18 photoemission values from three groups, mostly of simple oxides on GaN. A change of insulator within one group's values was 0.63 eV off, against 1.03 eV for predicting no change, but among the metal oxides alone it was hardly better than predicting no change. Barriers for electrons failed the same check (1.6 eV off, no better than no change), and oxynitrides, the interface's own dipole and the other properties are unchecked.", "properties": {"barrier for holes": {"bar": "missed, with an error in a change of 0.63 eV, where 0.5 was allowed and predicting no change gives 1.03", "least_change_taken_as_resolved": "0.65 eV"}}, "failed": {"barrier for electrons": "an error in a change of 1.63 eV, against a bar of 0.50 and 1.60 for predicting no change"}}, "known_limit": "Against 12 measured cases on GaN and SiC, ten of this method's conduction edges were within about 0.8 eV, as often high as low. MgO's was about 3 eV too low, and that of an oxide of Al and Ti 1.5 eV too high. So a change in the barrier for electrons between insulators was no better than predicting none.", "caveats": ["By our own rule, a cell is partly crystallised if its cations' strongest Bragg peak is over half a perfect crystal's. Glassy ones have 0.15 to 0.4 of it, and some lie between.", "The hybrid's gaps of these glasses can miss those of real films by about 2 eV either way. Silica's is 9.9 eV against a measured 8.9 (Afanas'ev and Stesmans, 2000), and MgO's barriers on GaN are 2.3 eV for holes and 0.1 for electrons, against a measured 1.2 and 2.8 (Supardan and colleagues, 2019)."], "quench_ps": 14.4, "partly_crystallised": false, "density_g_cm3": 3.345, "optical_permittivity_zz": 2.568, "gap_ev": {"r2scan": 3.219, "hse06": 4.534, "dielectric_dependent_pbe0": 6.75, "dielectric_dependent_pbe0_with_vibrations": 6.4}, "cations": {"Si": {"anions_around": 4.0, "median_bond_angstrom": 1.622}, "Zn": {"anions_around": 3.72, "median_bond_angstrom": 1.954}}, "largest_force_left_ev_angstrom": 0.055, "structure_from_learned_potential": {"lattice_angstrom": [[12.128, 0.0, 0.0], [0.0, 12.128, 0.0], [0.0, 0.0, 12.128]], "sites_fractional": [["Si", 0.3941, 0.5459, 0.009], ["O", 0.6728, 0.5718, 0.5854], ["O", 0.9579, 0.2221, 0.0367], ["O", 0.5916, 0.0209, 0.8659], ["Si", 0.8972, 0.6409, 0.7037], ["O", 0.8659, 0.2758, 0.4382], ["O", 0.3315, 0.8991, 0.6337], ["Si", 0.6229, 0.2803, 0.0423], ["O", 0.694, 0.1165, 0.2742], ["Zn", 0.7349, 0.9954, 0.185], ["Zn", 0.197, 0.4136, 0.4325], ["O", 0.7144, 0.8468, 0.2366], ["O", 0.5889, 0.5014, 0.7782], ["Si", 0.2164, 0.68, 0.4489], ["O", 0.4124, 0.4614, 0.9052], ["Zn", 0.2325, 0.3241, 0.1965], ["O", 0.3979, 0.1184, 0.8689], ["O", 0.7315, 0.8711, 0.8131], ["O", 0.4453, 0.4085, 0.3094], ["O", 0.0919, 0.8025, 0.1784], ["O", 0.8702, 0.7691, 0.6814], ["Si", 0.4585, 0.676, 0.4678], ["O", 0.7521, 0.2533, 0.0384], ["Zn", 0.1668, 0.9225, 0.0801], ["O", 0.1998, 0.5052, 0.6918], ["Si", 0.6081, 0.9157, 0.7858], ["O", 0.8777, 0.703, 0.3263], ["O", 0.4511, 0.2402, 0.4468], ["Zn", 0.1878, 0.389, 0.7994], ["O", 0.5554, 0.6068, 0.4039], ["Si", 0.184, 0.1574, 0.4075], ["Zn", 0.5688, 0.8411, 0.3113], ["O", 0.0581, 0.3706, 0.5119], ["Si", 0.9793, 0.265, 0.508], ["Si", 0.8423, 0.8856, 0.7403], ["O", 0.5003, 0.9847, 0.2514], ["Zn", 0.47, 0.9048, 0.5688], ["Si", 0.2442, 0.8113, 0.6706], ["O", 0.8661, 0.4192, 0.9639], ["O", 0.4869, 0.7989, 0.1645], ["Si", 0.4022, 0.1429, 0.5258], ["Zn", 0.0764, 0.5098, 0.5986], ["Zn", 0.5806, 0.0733, 0.3718], ["O", 0.2785, 0.2721, 0.7687], ["O", 0.0585, 0.1451, 0.7784], ["Si", 0.4631, 0.3856, 0.1804], ["O", 0.023, 0.3652, 0.7625], ["Si", 0.9731, 0.2416, 0.7561], ["O", 0.4425, 0.6414, 0.5945], ["Zn", 0.5628, 0.6891, 0.0877], ["O", 0.3443, 0.4249, 0.5008], ["O", 0.4255, 0.1561, 0.6549], ["O", 0.268, 0.5667, 0.0404], ["O", 0.1257, 0.8638, 0.712], ["Zn", 0.1103, 0.7385, 0.8268], ["O", 0.0489, 0.0235, 0.0621], ["Zn", 0.8145, 0.1952, 0.32], ["O", 0.2706, 0.7362, 0.7822], ["Si", 0.0395, 0.7418, 0.0714], ["O", 0.4962, 0.8033, 0.4473], ["O", 0.5187, 0.8243, 0.7928], ["O", 0.5853, 0.3308, 0.1595], ["Si", 0.6409, 0.5213, 0.4638], ["O", 0.6134, 0.3867, 0.9555], ["Si", 0.8617, 0.2829, 0.9669], ["O", 0.2069, 0.2731, 0.3446], ["Zn", 0.4115, 0.7335, 0.8412], ["Si", 0.3921, 0.2133, 0.7719], ["O", 0.9442, 0.1364, 0.2333], ["O", 0.0557, 0.162, 0.459], ["O", 0.4651, 0.5069, 0.117], ["O", 0.9486, 0.91, 0.3821], ["O", 0.4538, 0.6596, 0.9722], ["O", 0.6941, 0.9308, 0.4579], ["O", 0.7939, 0.5737, 0.7604], ["O", 0.3407, 0.6589, 0.4031], ["O", 0.3016, 0.9219, 0.1659], ["O", 0.8407, 0.0291, 0.0715], ["O", 0.0545, 0.6098, 0.0653], ["O", 0.5533, 0.1739, 0.0109], ["O", 0.4564, 0.9793, 0.0303], ["Zn", 0.0076, 0.0404, 0.3421], ["Zn", 0.8675, 0.5922, 0.4391], ["O", 0.8666, 0.237, 0.8418], ["Zn", 0.7535, 0.2625, 0.5803], ["Zn", 0.9178, 0.9167, 0.9826], ["Zn", 0.3294, 0.5434, 0.6259], ["O", 0.1047, 0.8063, 0.9713], ["O", 0.9084, 0.7735, 0.0627], ["O", 0.9259, 0.2286, 0.6278], ["Zn", 0.984, 0.482, 0.8674], ["Zn", 0.0181, 0.7815, 0.3208], ["O", 0.2694, 0.1375, 0.5064], ["O", 0.1728, 0.0496, 0.3285], ["O", 0.7384, 0.3792, 0.6738], ["O", 0.5695, 0.409, 0.4869], ["O", 0.2152, 0.7167, 0.578], ["O", 0.6084, 0.9566, 0.6542], ["O", 0.9954, 0.6291, 0.7958], ["O", 0.7506, 0.5017, 0.3958], ["O", 0.4977, 0.2974, 0.7938], ["Si", 0.709, 0.0013, 0.57], ["Si", 0.6977, 0.5005, 0.696], ["O", 0.694, 0.1282, 0.5378], ["O", 0.1444, 0.5679, 0.4421], ["Zn", 0.0711, 0.9994, 0.7563], ["O", 0.3686, 0.3103, 0.1295], ["Si", 0.5257, 0.4111, 0.8529], ["O", 0.8213, 0.9744, 0.6412], ["Si", 0.951, 0.1047, 0.1027], ["Si", 0.1459, 0.5091, 0.0551], ["Zn", 0.805, 0.8538, 0.3773], ["Si", 0.437, 0.9238, 0.1513], ["O", 0.9349, 0.5872, 0.5857], ["O", 0.1227, 0.4495, 0.9389], ["O", 0.7039, 0.6279, 0.0879], ["O", 0.1353, 0.4347, 0.1624], ["O", 0.9368, 0.925, 0.8254], ["Si", 0.4499, 0.3735, 0.4382], ["O", 0.4678, 0.0383, 0.4771], ["Zn", 0.8021, 0.7182, 0.1782], ["O", 0.1672, 0.7848, 0.3822], ["Zn", 0.2306, 0.9022, 0.3054], ["Si", 0.4972, 0.073, 0.9439], ["Zn", 0.7492, 0.5104, 0.0066]]}, "structure_after_r2scan": {"lattice_angstrom": [[12.343, -0.036, 0.191], [-0.036, 12.035, -0.03], [0.191, -0.03, 11.82]], "sites_fractional": [["Si", 0.3952, 0.5595, 0.0125], ["O", 0.677, 0.5689, 0.5796], ["O", 0.9507, 0.2289, 0.0481], ["O", 0.6067, 0.0224, 0.8708], ["Si", 0.8988, 0.638, 0.6971], ["O", 0.8787, 0.2801, 0.4364], ["O", 0.3212, 0.9055, 0.6296], ["Si", 0.6196, 0.2829, 0.0486], ["O", 0.6868, 0.1258, 0.2699], ["Zn", 0.7339, 0.0005, 0.1855], ["Zn", 0.2065, 0.3982, 0.4344], ["O", 0.716, 0.8496, 0.234], ["O", 0.5914, 0.5061, 0.7795], ["Si", 0.2259, 0.6696, 0.4432], ["O", 0.4153, 0.4724, 0.9078], ["Zn", 0.2345, 0.3227, 0.1849], ["O", 0.411, 0.1112, 0.8664], ["O", 0.7223, 0.8584, 0.7949], ["O", 0.4335, 0.4164, 0.3138], ["O", 0.0829, 0.8309, 0.1854], ["O", 0.8733, 0.7652, 0.6667], ["Si", 0.4629, 0.6749, 0.4685], ["O", 0.7459, 0.2551, 0.0434], ["Zn", 0.1683, 0.9384, 0.0703], ["O", 0.1947, 0.5053, 0.6968], ["Si", 0.6103, 0.9245, 0.7766], ["O", 0.8769, 0.6961, 0.3226], ["O", 0.4493, 0.2351, 0.4367], ["Zn", 0.1864, 0.3897, 0.8069], ["O", 0.5606, 0.6075, 0.4002], ["Si", 0.1829, 0.1466, 0.398], ["Zn", 0.5732, 0.8562, 0.3217], ["O", 0.0685, 0.362, 0.5173], ["Si", 0.9862, 0.2601, 0.5078], ["Si", 0.8376, 0.8803, 0.7283], ["O", 0.4888, 0.9922, 0.2542], ["Zn", 0.4684, 0.9053, 0.5839], ["Si", 0.2423, 0.8096, 0.6687], ["O", 0.8613, 0.4194, 0.9636], ["O", 0.4867, 0.8002, 0.1772], ["Si", 0.3948, 0.1411, 0.5243], ["Zn", 0.0802, 0.5082, 0.5948], ["Zn", 0.5612, 0.0955, 0.3603], ["O", 0.2785, 0.2725, 0.8193], ["O", 0.058, 0.1337, 0.7769], ["Si", 0.4609, 0.3975, 0.1816], ["O", 0.0281, 0.3544, 0.7769], ["Si", 0.9755, 0.2324, 0.7616], ["O", 0.4434, 0.6338, 0.5966], ["Zn", 0.5622, 0.6901, 0.0969], ["O", 0.3437, 0.4112, 0.5156], ["O", 0.4021, 0.1735, 0.6545], ["O", 0.2715, 0.5739, 0.0521], ["O", 0.1214, 0.8513, 0.7119], ["Zn", 0.1154, 0.7227, 0.8293], ["O", 0.0464, 0.0298, 0.0517], ["Zn", 0.8064, 0.189, 0.3353], ["O", 0.2743, 0.7359, 0.7815], ["Si", 0.0433, 0.7539, 0.0804], ["O", 0.4999, 0.8038, 0.458], ["O", 0.5065, 0.8475, 0.7684], ["O", 0.5806, 0.3395, 0.1668], ["Si", 0.6399, 0.5174, 0.4576], ["O", 0.6105, 0.388, 0.9572], ["Si", 0.8575, 0.2826, 0.9726], ["O", 0.21, 0.2633, 0.335], ["Zn", 0.4143, 0.7467, 0.8383], ["Si", 0.3886, 0.2176, 0.784], ["O", 0.936, 0.1216, 0.2406], ["O", 0.0582, 0.1542, 0.4575], ["O", 0.4681, 0.5215, 0.1202], ["O", 0.9499, 0.8983, 0.4053], ["O", 0.4527, 0.675, 0.9734], ["O", 0.6946, 0.9256, 0.4516], ["O", 0.7935, 0.5758, 0.7578], ["O", 0.351, 0.6571, 0.3986], ["O", 0.3015, 0.9187, 0.1529], ["O", 0.8403, 0.0311, 0.0666], ["O", 0.065, 0.6236, 0.0982], ["O", 0.5501, 0.1759, 0.0182], ["O", 0.467, 0.972, 0.0285], ["Zn", 0.0045, 0.0257, 0.3441], ["Zn", 0.8629, 0.5783, 0.4329], ["O", 0.867, 0.2273, 0.8475], ["Zn", 0.7666, 0.2646, 0.5808], ["Zn", 0.9144, 0.9154, 0.9787], ["Zn", 0.3255, 0.5436, 0.6317], ["O", 0.1109, 0.8064, 0.9716], ["O", 0.9141, 0.775, 0.0629], ["O", 0.9293, 0.2255, 0.6311], ["Zn", 0.9819, 0.4815, 0.8695], ["Zn", 0.0166, 0.7706, 0.3341], ["O", 0.268, 0.1267, 0.4956], ["O", 0.1671, 0.0388, 0.3176], ["O", 0.7381, 0.3782, 0.6776], ["O", 0.5653, 0.4072, 0.4854], ["O", 0.2215, 0.712, 0.574], ["O", 0.6139, 0.9822, 0.6506], ["O", 0.9923, 0.6268, 0.7911], ["O", 0.7469, 0.4914, 0.3845], ["O", 0.494, 0.3026, 0.7938], ["Si", 0.7149, 0.0058, 0.5581], ["Si", 0.6996, 0.5017, 0.6951], ["O", 0.7178, 0.1326, 0.5165], ["O", 0.1603, 0.5535, 0.4413], ["Zn", 0.0648, 0.987, 0.7528], ["O", 0.3729, 0.3234, 0.121], ["Si", 0.5251, 0.4159, 0.8551], ["O", 0.8219, 0.9728, 0.6304], ["Si", 0.9479, 0.1045, 0.1039], ["Si", 0.1478, 0.5214, 0.0638], ["Zn", 0.8088, 0.848, 0.3747], ["Si", 0.4353, 0.9221, 0.1531], ["O", 0.9367, 0.577, 0.578], ["O", 0.1213, 0.4825, 0.9373], ["O", 0.7017, 0.6312, 0.0838], ["O", 0.1347, 0.4306, 0.1602], ["O", 0.9249, 0.9206, 0.8185], ["Si", 0.4474, 0.3709, 0.4412], ["O", 0.4717, 0.0399, 0.4868], ["Zn", 0.8011, 0.7179, 0.1739], ["O", 0.1679, 0.7642, 0.3709], ["Zn", 0.217, 0.8876, 0.2882], ["Si", 0.5061, 0.0716, 0.9459], ["Zn", 0.7415, 0.5091, 0.0023]]}, "run_times": ["r²SCAN and HSE06 on the channel's crystal in our DFT code (4 atoms): 11 s on 16 vCPUs (Intel Xeon).", "melt, quench and vibrations of the glass with PET-MAD, 6 runs (125 atoms): 3,108 to 3,259 s each on 4 vCPUs (AMD EPYC).", "r²SCAN relaxation of the glass in our DFT code, 6 runs (125 atoms): 172 to 608 s each on 16 vCPUs (AMD EPYC, Intel Xeon).", "levels of the glass in our DFT code, once with HSE06 and twice with dielectric-dependent PBE0, 6 runs (125 atoms): 510 to 662 s each on 16 vCPUs (AMD EPYC, Intel Xeon).", "melt and quench of the insulator on the channel with PET-MAD, 10 runs (307 atoms): 1,429 to 1,799 s each on 16 vCPUs (AMD EPYC).", "r²SCAN relaxation of the stack in our DFT code, 10 runs (397 atoms): 340 to 1,220 s each on 16 vCPUs (Intel Xeon)."]}